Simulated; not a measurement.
{"formula": "Zr5Pb3P", "space_group": "P6_3/mcm", "property": "optical response and colour of a metal", "method": {"name": "r²SCAN", "program": "dft", "known_error": "In our tests on 21 metals, its reflectance near 633 nm missed the measured one by 4 percentage points in the median, but by 19 to 28 in copper, TiN and AuAl₂, and in an earlier test by 38 in VN."}, "notes": ["The spectrum is that of independent particles, without local fields or spin–orbit coupling. The free electrons' damping isn't calculated, but taken as 0.1 eV. The transitions between bands are smeared by 0.1 eV, and their lifetimes, which would smooth peaks and dips, are left out.", "A reflectance is a flat surface's at normal incidence, and the colour is that of its mirror reflection in daylight. They and ε are means over polarisations. The film is free-standing and has that mean ε, and the sunlight is AM1.5G. The sphere is far smaller than the wavelength, and a value for a range is a mean over photon energy.", "The lowest plasmon is taken as the first energy at which ε₁ rises through zero with an ε₂ under 2, or under 5 if that zero is sharp. The strongest peak of energy loss can lie far higher. Over 8 eV ε₁ often grazes zero, so the plasmon can be many eV wide, and another zero could have counted. Its energy hasn't been tested against measurement."], "structure": {"cell": {"a": 8.689, "c": 6.042}, "sites": [["Zr", "4d", "1/3", "2/3", 0], ["Zr", "6g", 0.2459, 0, 0.25], ["Pb", "6g", 0.6005, 0, 0.25], ["P", "2b", 0, 0, 0]], "relaxed_in": "r²SCAN", "starting_structure": "a calculated one from the Open Quantum Materials Database"}, "values": {"unscreened_plasma_energy_of_free_electrons_eV": 2.54, "least_unscreened_plasma_energy_over_polarisations_eV": 2.2, "polarisation_of_plasmon_and_onset": "along c", "lowest_plasmon_eV": 16.54, "interband_onset_eV": null, "reflectance_percent": {"450 nm": 44, "550 nm": 51, "633 nm": 52, "650 nm": 53}, "permittivity_at_633_nm": {"ε1": 5.5, "ε2": 22}, "interband_ε2": {"0.5 eV": 37, "0.75 eV": 33, "1 eV": 28, "1.25 eV": 20, "1.5 eV": 23, "2 eV": 21, "3 eV": 14, "5 eV": 13}, "colour_CIELAB": {"L*": 76, "a*": -1, "b*": 6, "C*": 6}, "sunlight_absorbed_by_an_opaque_piece_percent": 48, "daylight_through_a_10_nm_film_percent": 23, "width_of_hyperbolic_range_eV": 0.0, "absorption_of_a_small_sphere_in_water_um2_per_um3": {"400 to 700 nm": 13, "700 to 1350 nm": 4.7}, "mean_interband_ε2_from_800_to_2500_nm": 27}, "ground_state": {"method": "r²SCAN", "program": "dft", "energy_above_hull_meV_per_atom": 0, "magnetic_order": "none"}, "notes_on_the_results": {"notes": ["The free electrons' plasma energy is 2.54 eV (2.2 across c and 3.1 along c). The plasmon is given for light polarised along c, where the crystal conducts best. That polarisation's ε₁ first rises through zero at 0.79 eV, but with an ε₂ of 39 that is too damped to count as a plasmon. The lowest zero that is sharp, or has little loss, is the plasmon at 16.54 eV.", "For light polarised along c, the ε₂ of the transitions between bands is already over 1 at 0.3 eV, the lowest energy that is looked at, so no onset is given. A clear window, in which it stays under 1 just above the plasmon, is looked for only where the plasmon lies under 5 eV.", "At 633 nm, depending on the polarisation, it reflects 50% across c and 55% along c, a contrast of 5 points.", "The absorption of a small sphere of it in water has no strong, clear peak between 0.5 and 5 eV, but rises to 41 μm² per μm³ by 5 eV. The sphere's plasmon needs ε₁ near −3.5 and a small ε₂.", "From 3.65 eV to 4.14 eV, ε₁ is negative for one polarisation and positive for another, and that is the widest of several such stretches. But to count as hyperbolic it has to be larger in size than ε₂ in both, and no such range is 0.05 eV wide. Within that stretch it comes nearest at 3.88 eV, where ε is 4.1 + 15i across c and −0.74 + 14i along c."]}, "run_times": {"this_property": ["r²SCAN single point with independent-particle optics (18 atoms, 175 k-points, 162 empty bands): 87 min on 4 vCPUs (AMD EPYC)."]}}